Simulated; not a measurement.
{"series": "recombinative desorption, as the face changes (reaction: Br* + H* → HBr(g); crystal: Ge; cover of the other sites: none; site's atoms: Ge and Sn)", "what_changes": "the face", "about": "These values are gathered from the members' own records, and the series may have further members that aren't given here. A pair of members is compared in the methods that have both. The methods disagree on it if two put it in opposite orders, each by more than any stated margin, and it's otherwise too close to tell if one is within that margin. Signs are counted likewise. A percentage is null where the mean size is within the margin. Agreement between methods doesn't show that they're right.", "quantities": [{"quantity": "the barrier from the lowest earlier minimum on the surface to the saddle, in eV", "methods_and_checks": ["Plane-wave PAW DFT on slabs in the DFT code, with no zero-point terms. A learned potential proposed the structures, r²SCAN+rVV10 converged them, and any other method is a single point on those. This sort of step missed our check against measurements. Against 6 measured barriers to the desorption of H₂ from Si, Ge and diamond, and of HCl and HBr from Ge, with zero-point terms added and the lowest of our mechanisms for each, r²SCAN+rVV10 was off by 0.33 eV on average (15% of their mean size), and too high in 4. On the same structures the error was 0.34 eV (15%) in HSE06-D3(BJ), 0.43 eV (19%) in rev-vdW-DF2, 0.49 eV (21%) in RPBE. Of 8 differences over 0.3 eV between those cases, r²SCAN+rVV10 had the right sign in 8, and was off by 0.63 eV (39%) on average. Most of the references rest on desorption peaks with an assumed prefactor, and are uncertain by about 15%. The largest misses, on diamond, are each for one mechanism. RPBE has no dispersion term, so can put a state that dispersion binds, as it does a large adsorbed molecule, far too high. The methods' agreement is therefore also counted without it."], "members": [{"member": "(001)-2×1, at the two atoms of one dimer (Ge–Br and Sn–H)", "r²SCAN+rVV10": 1.41, "HSE06-D3(BJ)": 1.46, "rev-vdW-DF2": 1.17, "RPBE": 1.19}, {"member": "(111)-2×2 with adatoms, at an adatom and the nearest rest atom (Ge–Br and Sn–H)", "r²SCAN+rVV10": 1.02, "HSE06-D3(BJ)": 1.13, "rev-vdW-DF2": 0.77, "RPBE": 0.9}], "agreement": {"margin": 0.03, "all methods but RPBE": {"on_each_member's_sign": {"agree": 2, "disagree": 0}, "on_each_pair's_order": {"agree": 1, "disagree": 0}}, "all methods": {"on_each_member's_sign": {"agree": 2, "disagree": 0}, "on_each_pair's_order": {"agree": 1, "disagree": 0}}, "HSE06-D3(BJ) against r²SCAN+rVV10": {"on_each_member's_sign": {"agree": 2, "disagree": 0}, "on_each_pair's_order": {"agree": 1, "disagree": 0}, "mean_difference": 0.08, "mean_absolute_difference_as_percent_of_the_mean_size": 6.6, "mean_absolute_difference_in_changes_between_members_as_percent_of_their_mean_size": 15.4}, "rev-vdW-DF2 against r²SCAN+rVV10": {"on_each_member's_sign": {"agree": 2, "disagree": 0}, "on_each_pair's_order": {"agree": 1, "disagree": 0}, "mean_difference": -0.245, "mean_absolute_difference_as_percent_of_the_mean_size": 20.2, "mean_absolute_difference_in_changes_between_members_as_percent_of_their_mean_size": 2.6}, "RPBE against r²SCAN+rVV10": {"on_each_member's_sign": {"agree": 2, "disagree": 0}, "on_each_pair's_order": {"agree": 1, "disagree": 0}, "mean_difference": -0.17, "mean_absolute_difference_as_percent_of_the_mean_size": 14.0, "mean_absolute_difference_in_changes_between_members_as_percent_of_their_mean_size": 25.6}}}, {"quantity": "the largest rise on the whole way from the reactants to the products, any desorption included, in eV", "methods_and_checks": ["Plane-wave PAW DFT on slabs in the DFT code, with no zero-point terms. A learned potential proposed the structures, r²SCAN+rVV10 converged them, and any other method is a single point on those. This sort of step missed our check against measurements. Against 6 measured barriers to the desorption of H₂ from Si, Ge and diamond, and of HCl and HBr from Ge, with zero-point terms added and the lowest of our mechanisms for each, r²SCAN+rVV10 was off by 0.33 eV on average (15% of their mean size), and too high in 4. On the same structures the error was 0.34 eV (15%) in HSE06-D3(BJ), 0.43 eV (19%) in rev-vdW-DF2, 0.49 eV (21%) in RPBE. Of 8 differences over 0.3 eV between those cases, r²SCAN+rVV10 had the right sign in 8, and was off by 0.63 eV (39%) on average. Most of the references rest on desorption peaks with an assumed prefactor, and are uncertain by about 15%. The largest misses, on diamond, are each for one mechanism. RPBE has no dispersion term, so can put a state that dispersion binds, as it does a large adsorbed molecule, far too high. The methods' agreement is therefore also counted without it."], "members": [{"member": "(001)-2×1, at the two atoms of one dimer (Ge–Br and Sn–H)", "r²SCAN+rVV10": 1.75, "HSE06-D3(BJ)": 1.77, "rev-vdW-DF2": 1.41, "RPBE": 1.19}, {"member": "(111)-2×2 with adatoms, at an adatom and the nearest rest atom (Ge–Br and Sn–H)", "r²SCAN+rVV10": 1.22, "HSE06-D3(BJ)": 1.3, "rev-vdW-DF2": 0.9, "RPBE": 0.9}], "agreement": {"margin": 0.03, "all methods but RPBE": {"on_each_member's_sign": {"agree": 2, "disagree": 0}, "on_each_pair's_order": {"agree": 1, "disagree": 0}}, "all methods": {"on_each_member's_sign": {"agree": 2, "disagree": 0}, "on_each_pair's_order": {"agree": 1, "disagree": 0}}, "HSE06-D3(BJ) against r²SCAN+rVV10": {"on_each_member's_sign": {"agree": 2, "disagree": 0}, "on_each_pair's_order": {"agree": 1, "disagree": 0}, "mean_difference": 0.05, "mean_absolute_difference_as_percent_of_the_mean_size": 3.4, "mean_absolute_difference_in_changes_between_members_as_percent_of_their_mean_size": 11.3}, "rev-vdW-DF2 against r²SCAN+rVV10": {"on_each_member's_sign": {"agree": 2, "disagree": 0}, "on_each_pair's_order": {"agree": 1, "disagree": 0}, "mean_difference": -0.33, "mean_absolute_difference_as_percent_of_the_mean_size": 22.2, "mean_absolute_difference_in_changes_between_members_as_percent_of_their_mean_size": 3.8}, "RPBE against r²SCAN+rVV10": {"on_each_member's_sign": {"agree": 2, "disagree": 0}, "on_each_pair's_order": {"agree": 1, "disagree": 0}, "mean_difference": -0.44, "mean_absolute_difference_as_percent_of_the_mean_size": 29.6, "mean_absolute_difference_in_changes_between_members_as_percent_of_their_mean_size": 45.3}}}, {"quantity": "the reaction energy, in eV", "methods_and_checks": ["Plane-wave PAW DFT on slabs in the DFT code, with no zero-point terms. A learned potential proposed the structures, r²SCAN+rVV10 converged them, and any other method is a single point on those. This sort of step missed our check against measurements. Against 6 measured barriers to the desorption of H₂ from Si, Ge and diamond, and of HCl and HBr from Ge, with zero-point terms added and the lowest of our mechanisms for each, r²SCAN+rVV10 was off by 0.33 eV on average (15% of their mean size), and too high in 4. On the same structures the error was 0.34 eV (15%) in HSE06-D3(BJ), 0.43 eV (19%) in rev-vdW-DF2, 0.49 eV (21%) in RPBE. Of 8 differences over 0.3 eV between those cases, r²SCAN+rVV10 had the right sign in 8, and was off by 0.63 eV (39%) on average. Most of the references rest on desorption peaks with an assumed prefactor, and are uncertain by about 15%. The largest misses, on diamond, are each for one mechanism. RPBE has no dispersion term, so can put a state that dispersion binds, as it does a large adsorbed molecule, far too high. The methods' agreement is therefore also counted without it."], "members": [{"member": "(001)-2×1, at the two atoms of one dimer (Ge–Br and Sn–H)", "r²SCAN+rVV10": 1.75, "HSE06-D3(BJ)": 1.77, "rev-vdW-DF2": 1.41, "RPBE": 1.06}, {"member": "(111)-2×2 with adatoms, at an adatom and the nearest rest atom (Ge–Br and Sn–H)", "r²SCAN+rVV10": 1.22, "HSE06-D3(BJ)": 1.3, "rev-vdW-DF2": 0.9, "RPBE": 0.72}], "agreement": {"margin": 0.03, "all methods but RPBE": {"on_each_member's_sign": {"agree": 2, "disagree": 0}, "on_each_pair's_order": {"agree": 1, "disagree": 0}}, "all methods": {"on_each_member's_sign": {"agree": 2, "disagree": 0}, "on_each_pair's_order": {"agree": 1, "disagree": 0}}, "HSE06-D3(BJ) against r²SCAN+rVV10": {"on_each_member's_sign": {"agree": 2, "disagree": 0}, "on_each_pair's_order": {"agree": 1, "disagree": 0}, "mean_difference": 0.05, "mean_absolute_difference_as_percent_of_the_mean_size": 3.4, "mean_absolute_difference_in_changes_between_members_as_percent_of_their_mean_size": 11.3}, "rev-vdW-DF2 against r²SCAN+rVV10": {"on_each_member's_sign": {"agree": 2, "disagree": 0}, "on_each_pair's_order": {"agree": 1, "disagree": 0}, "mean_difference": -0.33, "mean_absolute_difference_as_percent_of_the_mean_size": 22.2, "mean_absolute_difference_in_changes_between_members_as_percent_of_their_mean_size": 3.8}, "RPBE against r²SCAN+rVV10": {"on_each_member's_sign": {"agree": 2, "disagree": 0}, "on_each_pair's_order": {"agree": 1, "disagree": 0}, "mean_difference": -0.595, "mean_absolute_difference_as_percent_of_the_mean_size": 40.1, "mean_absolute_difference_in_changes_between_members_as_percent_of_their_mean_size": 35.8}}}]}